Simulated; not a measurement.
{"film": "amorphous In–Ga–Zn oxide (In:Ga:Zn = 1:2:1)", "defect": "one added H", "method": "Plane-wave PAW DFT in VASP 6.6.1, with the potentials In_d, Ga_d_GW, Zn, O and H, at 450 eV, in a periodic amorphous cell of about 72 metal atoms, made self-consistent at the one k-point (¼, ¼, ¼). Each run begins with a rough one in PBEsol, which in a charged cell gives a BRMIX warning, as it starts from neutral atoms. Every run is a single point at a structure that r²SCAN relaxed in our DFT code, in a cell that a learned potential had quenched. A defect's structure is a minimum from a search about one site. It needn't be the lowest there, nor its charge the stable one. The cell has one defect for about 100 O, and a uniform background cancels any charge. Its O are matched to the perfect film's by the least movement, which also names any vacant site, and a distance from the defect is from the nearest of that site and its H. r²SCAN and LAK are meta-GGAs, and HSE06 is a screened hybrid. A quadrupole coupling, as NMR sees it, is C_Q = eQV_zz/h, where V_zz is the largest principal value in size of the electric field gradient at the nucleus, with the atoms at rest and no spin. η is that tensor's asymmetry, from 0 to 1, and near 1 the sign of C_Q means little. Q is 2.85783 for ²H, −25.58 for ¹⁷O, 772 for ¹¹⁵In, 107 for ⁷¹Ga and 122 for ⁶⁷Zn, in mb (Pyykkö, Mol. Phys. 116, 1328, 2018), the last good to 8%. The cores are frozen, so their polarisation is left out. The atoms described are any H, any hydroxyl's O, the nearest metal to any H on metal and, where electrons are trapped, the nearby metal or pair of metals whose spheres gain most s electrons in r²SCAN. Beside an H, those must also match the metals that hold the electrons in our DFT code. If that leaves no O or no metal, the most changed one is added, which is that within 4 Å whose 1s level the defect moves most, up or down. In, Ga and Zn count as bonded to O within 2.65, 2.35 and 2.5 Å, and to H within 2.45, 2.2 and 2.25, and H to O within 1.3.", "film's_making": "The film is modelled by 8 cubic, periodic and stoichiometric cells of 171 atoms, with no surface and no hydrogen of their own. A learned potential cooled each from a melt, at 10 K/ps from 1,900 to 700 K, at no pressure. r²SCAN relaxed the cells to zero pressure, though a cube keeps a shear stress of about 1 GPa, and aged them: it put a vacancy (neutral, and +2) or a proton at each O, or a hydride beside each metal atom, relaxed, undid that and relaxed again, and kept any form that was over 0.04 eV lower with no O–O or metal–metal bond. A wider search can still find lower ones. A sputtered or ALD film isn't made so, and its structure may differ.", "known_errors": "Against PySCF's r²SCAN with all electrons in 11 small molecules, the gradients at In, Ga and Zn were on average 10 to 12% too small with the usual potentials, and 2 to 4% with semicore ones, which free the next s and p shells. With either they were about 4% too small at O, and 3% too large at H. In four cells of amorphous InGaZnO₄, semicore potentials raised In's by 10%, Ga's by 9% and Zn's by 4%. No value here is corrected for that. In five defects' cells with the usual potentials, a cutoff of 600 eV or four k-points moved an element's in r²SCAN by under 1% on average. No larger cell was tried, and no second code has repeated a film.", "lab_check": "Against seven measured couplings of Zn, Ga and O in crystalline oxides and hydroxides, r²SCAN's median miss was 20%, which misses our bar of 15%, LAK's 20% and HSE06's 18%. r²SCAN's were 20 to 26% too small at three Ga, 43% at the one Zn, and up to 17% too large at three O. With semicore potentials, which we tried afterwards, its median miss was 18%. We found none at In or H, or in a film.", "series": "Quadrupole couplings: added H atoms in amorphous In–Ga–Zn oxide (In:Ga:Zn = 1:2:1)", "cell": {"name": "cell 4, site 81", "atoms_with_no_defect": "In18 Ga36 Zn18 O99", "side_Å": 12.97, "film's_density_g/cm³": 5.66}, "charge": "−1", "hydrogen_is": "H on metal", "atoms_within_4_Å_of_the_defect_or_described_below,_by_their_numbers_in_this_cell,_xyz_in_Å": "H 171: 0.00 0.00 0.00; In 13: 1.68 -0.44 -0.25; Ga 24: -2.00 -0.83 -0.55; O 135: -1.14 -0.54 -2.17; O 142: -0.04 2.21 -1.22; O 132: -2.43 0.74 0.30; O 77: 1.54 -1.04 1.88; Ga 32: -0.03 0.90 -2.56; O 91: -1.54 -2.20 0.54; O 149: 1.41 -0.37 -2.54; O 81: 1.23 -2.60 -0.67; Zn 66: -1.72 2.51 -0.30; O 110: 2.67 1.50 -0.04; In 2: 0.20 -2.71 1.52; Ga 33: -2.14 1.04 2.12; O 117: -1.23 -0.10 3.22; In 7: 0.20 -2.33 -2.57; Ga 21: 1.60 3.04 -0.80; Zn 63: 0.78 -0.10 3.47; O 152: 0.94 1.76 3.01; O 79: -1.64 2.79 1.78; O 123: 3.78 -1.02 -0.02; In 12: 2.75 1.90 2.06", "about_this_form": ["This form came from a search for H on metal, which usually isn't the lowest at this charge: in r²SCAN a hydroxyl beside a metal–metal bond is often lower."], "nuclei": [{"nucleus": "²H of atom 171", "is": "an H on metal", "neighbours_(and_how_many_O_each_metal_has)": "In at 1.75 Å (5 O); nearest O at 2.51 and 2.52 Å", "C_Q_MHz": {"r²SCAN": 0.06, "LAK": 0.063, "HSE06": 0.061}, "η": {"r²SCAN": 0.05, "LAK": 0.04, "HSE06": 0.06}}, {"nucleus": "¹⁷O of atom 77", "is": "the most changed O within 4 Å", "neighbours_(and_how_many_O_each_metal_has)": "Zn at 1.98 Å (4 O), Zn at 2.00 Å (4 O), In at 2.17 Å (6 O), In at 2.22 Å (5 O)", "from_the_defect_Å": 2.65, "in_the_perfect_film": "Zn at 2.05 Å (4 O), Zn at 2.08 Å (4 O), In at 2.15 Å (5 O), In at 2.19 Å (6 O)", "moved_from_there_Å": 0.32, "in_the_perfect_film_in_r²SCAN": {"C_Q_MHz": -1.97, "η": 0.94}, "C_Q_MHz": {"r²SCAN": 2.7, "LAK": 2.58, "HSE06": 2.81}, "η": {"r²SCAN": 0.35, "LAK": 0.36, "HSE06": 0.34}}, {"nucleus": "¹¹⁵In of atom 13", "is": "the nearest metal to an H on metal", "neighbours": "O at 2.19, 2.19, 2.22, 2.25 and 2.31 Å; H at 1.75 Å; nearest metal Zn at 2.94 Å", "from_the_defect_Å": 1.75, "in_the_perfect_film": "O at 2.15, 2.15, 2.17, 2.18 and 2.18 Å; nearest metal Zn at 2.90 Å", "moved_from_there_Å": 0.19, "in_the_perfect_film_in_r²SCAN": {"C_Q_MHz": 236, "η": 0.01}, "C_Q_MHz": {"r²SCAN": -324, "LAK": -323, "HSE06": -340}, "η": {"r²SCAN": 0.21, "LAK": 0.21, "HSE06": 0.2}}], "other_atoms_within_4_Å": {"columns": "the atom (and its neighbours), its distance from the defect in Å, C_Q in MHz in the perfect film in r²SCAN, the same here in r²SCAN, LAK and HSE06, and η here in r²SCAN", "rows": ["Ga 24 (4 O) 2.23 11.6 17.4 17.8 18.1 0.49", "O 135 (InGa2) 2.51 3.31 4.46 4.24 4.59 0.86", "O 142 (Ga2Zn) 2.53 4.65 5.76 5.47 5.90 0.15", "O 132 (Ga2Zn) 2.56 4.68 4.42 4.23 4.53 0.47", "Ga 32 (4 O) 2.71 -27.9 -22.7 -22.6 -23.7 0.70", "O 91 (In2Ga) 2.74 4.66 -4.57 -4.29 -4.73 0.95", "O 149 (In2Ga2) 2.93 2.99 -2.24 -2.07 -2.33 0.10", "O 81 (In3Ga) 2.96 2.93 -3.09 -2.93 -3.19 0.96", "Zn 66 (4 O) 3.06 23.7 24.1 24.6 24.3 0.20", "O 110 (In3Ga) 3.07 1.44 -1.46 -1.41 -1.48 0.66", "In 2 (6 O) 3.11 -162 -171 -170 -182 0.68", "Ga 33 (4 O) 3.19 -17.4 -18.0 -18.0 -18.9 0.37", "O 117 (Ga2Zn) 3.45 5.22 5.32 4.90 5.54 0.72", "In 7 (6 O) 3.48 157 99 97 105 0.10", "Ga 21 (5 O) 3.53 14.8 12.7 12.7 13.0 0.78", "Zn 63 (4 O) 3.56 -15.6 -14.3 -14.6 -14.9 0.12", "O 152 (In2Zn) 3.61 5.56 5.64 5.22 5.91 0.35", "O 79 (InGaZn2) 3.69 -1.84 -1.82 -1.67 -1.97 0.26", "O 123 (In3Zn) 3.91 -2.13 2.22 2.10 2.38 0.77", "In 12 (6 O) 3.93 205 226 223 238 0.30"]}, "run_times": ["r²SCAN ground state, with core levels and field gradients, in VASP, 2 runs (171 to 172 atoms): 764 to 1,137 s each on 16 vCPUs (AMD EPYC, Intel Xeon).", "LAK ground state, with core levels and field gradients, in VASP (172 atoms): 1,226 s on 16 vCPUs (AMD EPYC).", "HSE06 ground state, with core levels and field gradients, in VASP (172 atoms): 3,666 s on 16 vCPUs (Intel Xeon)."]}